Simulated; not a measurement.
{"formula": "LiAu5", "space_group": "Cmmm", "property": "Mössbauer parameters", "of": {"nucleus": "197Au"}, "method": {"name": "r²SCAN", "program": "dft", "known_error": "Those of linear gold(I) were 11 to 38% too small, and those of square-planar gold(III) up to 1.9 mm/s off, most of all where the measured one is near zero."}, "notes": ["Spin–orbit coupling is left out, which can move the gradients at and beside Au. In our tests it moved some heavy elements' by next to nothing, and Bi's in Bi₂Se₃ by over half."], "structure": {"cell": {"a": 3.955, "b": 12.475, "c": 4.075}, "sites": [["Li", "2a", 0, 0, 0], ["Au", "2c", 0.5, 0, 0.5], ["Au", "4i", 0, 0.3404, 0], ["Au", "4j", 0, 0.164, 0.5]], "relaxed_in": "r²SCAN", "starting_structure": "a calculated one from the Alexandria database"}, "values": {"sites": {"Au1": {"isomer_shift_mm_per_s": null, "quadrupole_splitting_mm_per_s": -1.52, "Vzz_1e21_V_per_m2": -14.3, "asymmetry": 0.06, "Vzz_axis": "along b"}, "Au2": {"isomer_shift_mm_per_s": null, "quadrupole_splitting_mm_per_s": -0.98, "Vzz_1e21_V_per_m2": -9.16, "asymmetry": 0.17, "Vzz_axis": "along c"}, "Au3": {"isomer_shift_mm_per_s": null, "quadrupole_splitting_mm_per_s": -0.65, "Vzz_1e21_V_per_m2": -6.14, "asymmetry": 0.08, "Vzz_axis": "along a"}}}, "ground_state": {"method": "r²SCAN", "program": "dft", "energy_above_hull_meV_per_atom": 0, "magnetic_order": "none"}, "notes_on_the_results": {"notes": ["The parameters are for atoms at rest. Velocities are for the γ ray of 77.3 keV. The splitting has the sign of eQVzz, for the ground level's tabulated quadrupole moment Q of +547 mb (Stone, IAEA, INDC(NDS)-0833, 2021). A site's number counts its element's sites in the structure's order.", "At Au1 the isomer shift comes out as +0.89 mm/s.", "At Au2 the isomer shift comes out as +0.38 mm/s.", "At Au3 the isomer shift comes out as +0.30 mm/s.", "By Löwdin's projections in the DFT code, Au1's d orbitals hold 9.78 electrons, and dxy + dx²−y² − (dxz + dyz)/2 − dz² is +0.04, with z along the axis of Vzz; Au2's d orbitals hold 9.79 electrons, and dxy + dx²−y² − (dxz + dyz)/2 − dz² is +0.02, with z along the axis of Vzz; Au3's d orbitals hold 9.77 electrons, and dxy + dx²−y² − (dxz + dyz)/2 − dz² is +0.02, with z along the axis of Vzz. These counts move charge from anions to cations, so they compare only between sites with like neighbours, and to about 0.03 electron. A positive imbalance makes Vzz more positive, but uneven p orbitals, which aren't counted, often outweigh it.", "The isomer shift is against a source in Pt, from the density at the nucleus by a straight line that is fitted to the measured shifts of 12 sites. It misses those by nearly a fifth of their range, so the shift isn't given as a value."]}, "run_times": {"this_property": ["r²SCAN single point with electric field gradients (6 atoms, 3,822 k-points): 3.0 min on 4 vCPUs (Intel Xeon).", "r²SCAN single point with electric field gradients on a coarser k-mesh as a check (6 atoms, 1,920 k-points): 23 s on 4 vCPUs (Intel Xeon).", "r²SCAN single point (6 atoms, 864 k-points): 41 s on 4 vCPUs (Intel Xeon).", "Together these used 16 vCPU-minutes."]}}